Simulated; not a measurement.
{"formula": "C10H16ClN2S4Sb", "space_group": "P-1", "property": "orbital make-up of the electronic states", "method": {"name": "r²SCAN+rVV10, with Löwdin's projections of the states", "program": "our DFT code", "known_error": "In our tests on 61 crystals, our DFT code and VASP agreed within 0.05 eV on a centre and 1 point on a share nine times in ten, but another choice of orbitals often changes a share by 10 to 60% of itself, and typically moves a centre by 0.1 eV, or by 0.3 for an early metal's d and 0.7 for a metal's p."}, "notes": ["Our DFT code projects the states on free atoms' orbitals, made orthogonal by Löwdin's method, and our own script averages over energy, so counts and shares are approximate.", "A shell's centre is the mean energy of the middle 80% of its filled states, over all its element's atoms, and its marks are the means around their 10% and 90% points. Its count includes its share of the bonds, so a formally empty shell has one too.", "Energies are from the valence-band top, and states are counted down to −12 eV, or −17 for Sb 5s. A shell may have gaps between its marks, so its centre is a mean and needn't be a level. Weight in a distant band can pull a mark far out, and the centre too.", "The shares of the highest filled and the lowest empty state are means over any states that are degenerate with them. Those within 0.3 eV can differ, since a flatter band nearby can outweigh that state.", "The rest of the states lies in shells that aren't named, such as most elements' outer s, or in no orbital, as between the atoms.", "These states are calculated without spin–orbit coupling, which would split Sb 5p.", "The remaining notes are on the crystal's structure and ground state.", "In a crystal of molecules, the gap in r²SCAN+rVV10 was typically 35 to 45% narrower than by G₀W₀ in our tests."], "caution": "Some of these results are doubtful; see the notes after them.", "values": {"filled_shells": {"N 2p": {"electrons_per_atom": 3.2, "centre_eV": -5.64, "lower_mark_eV": -10.8, "upper_mark_eV": -0.6}, "H 1s": {"electrons_per_atom": 0.7, "centre_eV": -5.4, "lower_mark_eV": -10.0, "upper_mark_eV": -2.5}, "Sb 5s": {"electrons_per_atom": 1.9, "centre_eV": -7.4, "lower_mark_eV": -11.9, "upper_mark_eV": -0.6}, "Sb 5p": {"electrons_per_atom": 2.0, "centre_eV": -2.99, "lower_mark_eV": -5.6, "upper_mark_eV": -1.2}, "C 2p": {"electrons_per_atom": 2.8, "centre_eV": -5.03, "lower_mark_eV": -8.9, "upper_mark_eV": -2.9}, "S 3p": {"electrons_per_atom": 4.2, "centre_eV": -2.16, "lower_mark_eV": -6.1, "upper_mark_eV": -0.3}, "Cl 3p": {"electrons_per_atom": 5.6, "centre_eV": -1.46, "lower_mark_eV": -3.1, "upper_mark_eV": -0.6}}, "shares_within_0.3_eV_of_the_valence_band_top_percent": {"S 3p": 64, "Cl 3p": 11, "N 2p": 8, "Sb 5s": 7, "C 2p": 3, "Sb 5p": 3, "H 1s": 2, "the rest": 2}, "shares_within_0.3_eV_of_the_conduction_band_bottom_percent": {"Sb 5p": 33, "S 3p": 24, "C 2p": 20, "N 2p": 7, "H 1s": 4, "Sb 5s": 1, "Cl 3p": 1, "the rest": 10}, "shares_of_the_highest_filled_state_percent": {"S 3p": 60, "Cl 3p": 15, "Sb 5s": 11, "N 2p": 5, "Sb 5p": 4, "C 2p": 3, "H 1s": 1, "the rest": 2}, "shares_of_the_lowest_empty_state_percent": {"Sb 5p": 30, "C 2p": 24, "S 3p": 21, "N 2p": 9, "H 1s": 5, "Cl 3p": 1, "the rest": 10}}, "structure": {"cell": {"a": 6.221, "b": 10.263, "c": 13.105, "alpha": 111.06, "beta": 91.19, "gamma": 102.71}, "sites": [["N", "2i", 0.1199, 0.2443, 0.0772], ["N", "2i", 0.3429, 0.87, 0.5733], ["H", "2i", -0.0044, 0.8408, 0.5605], ["H", "2i", 0.0462, 0.8952, 0.7412], ["H", "2i", 0.0625, 0.3838, 0.5971], ["H", "2i", 0.049, 0.4389, 0.1752], ["H", "2i", 0.0921, 0.039, 0.0839], ["H", "2i", 0.13, 0.905, 0.4636], ["H", "2i", 0.1496, 0.6684, 0.9407], ["H", "2i", 0.126, 0.2823, 0.3048], ["H", "2i", 0.189, 0.6764, 0.3552], ["H", "2i", 0.2345, 0.6793, 0.7413], ["H", "2i", 0.1455, 0.5934, 0.5571], ["H", "2i", 0.2925, 0.8409, 0.8587], ["H", "2i", 0.2943, 0.5235, 0.4438], ["H", "2i", 0.3306, 0.1717, 0.1606], ["H", "2i", 0.4307, 0.25, 0.5035], ["H", "2i", 0.4871, 0.2526, 0.3715], ["Sb", "2i", 0.4623, 0.6931, 0.1709], ["C", "2i", 0.0413, 0.6713, 0.8754], ["C", "2i", 0.0199, 0.1957, 0.2349], ["C", "2i", 0.1097, 0.6767, 0.429], ["C", "2i", 0.1282, 0.8314, 0.5066], ["C", "2i", 0.1606, 0.75, 0.8064], ["C", "2i", 0.1538, 0.1524, 0.1375], ["C", "2i", 0.2351, 0.2558, 0.9966], ["C", "2i", 0.2421, 0.6187, 0.495], ["C", "2i", 0.4327, 0.0002, 0.6468], ["C", "2i", 0.4398, 0.7453, 0.5513], ["S", "2i", 0.2065, 0.3761, 0.9352], ["S", "2i", 0.2755, 0.1278, 0.6696], ["S", "2i", 0.3133, 0.9546, 0.2826], ["S", "2i", 0.4177, 0.1498, 0.9476], ["Cl", "2i", 0.4711, 0.494, 0.7422]], "relaxed_in": "r²SCAN+rVV10", "starting_structure": "a measured one from the Crystallography Open Database"}, "ground_state": {"method": "r²SCAN+rVV10", "program": "our DFT code", "energy_above_hull_meV_per_atom": 138, "magnetic_order": "none"}, "notes_on_the_results": {"notes": ["What a shell has below the lowest energy that is counted, as in the 2s bands of N, O and F, is left out, so its count can be short. That limit may run through a band here, so the marks and centres of N 2p may depend on it.", "The remaining notes are on the crystal's structure and ground state.", "Its volume ends 5% smaller than in the measured structure from which it began. The calculation leaves out thermal and zero-point expansion."]}, "run_times": {"this_property": ["Our DFT code, r²SCAN+rVV10 single point with density of states (68 atoms, 36 k-points, 270-point k-mesh for the density of states): 2.8 min on 16 vCPUs (AMD EPYC)."]}}